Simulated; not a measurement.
{"formula": "Pt9Sn2Sb", "space_group": "P4/mmm", "property": "Mössbauer parameters", "of": {"nucleus": "119Sn"}, "method": {"name": "r²SCAN", "program": "dft", "known_error": "In our tests its isomer shifts missed 27 measured ones by 0.12 mm/s on average, and its splittings were typically a quarter off, and too large for tin(II)."}, "notes": ["The parameters are for atoms at rest. Velocities are for the γ ray of 23.87 keV. The splitting has the sign of eQVzz, for the excited level's tabulated quadrupole moment Q of −132 mb (Stone, IAEA, INDC(NDS)-0833, 2021).", "The isomer shift is against CaSnO₃ or SnO₂, from the density at the nucleus by a straight line that is fitted to the measured shifts of 27 sites. How well it ranks similar crystals hasn't been tested.", "Spin–orbit coupling is left out, which can move the gradients at and beside Pt, Sn and Sb. In our tests it moved some heavy elements' by next to nothing, and Bi's in Bi₂Se₃ by over half."], "caution": "Some of these results are doubtful; see the notes after them.", "structure": {"cell": {"a": 4.037, "c": 12.087}, "sites": [["Pt", "1a", 0, 0, 0], ["Pt", "2e", 0, 0.5, 0.5], ["Pt", "2g", 0, 0, 0.3329], ["Pt", "4i", 0, 0.5, 0.1674], ["Sn", "2h", 0.5, 0.5, 0.3355], ["Sb", "1c", 0.5, 0.5, 0]], "relaxed_in": "r²SCAN", "starting_structure": "a calculated one from the Alexandria database"}, "values": {"sites": {"Sn": {"isomer_shift_mm_per_s": 1.36, "quadrupole_splitting_mm_per_s": 0.02}}}, "ground_state": {"method": "r²SCAN", "program": "dft", "energy_above_hull_meV_per_atom": 51, "magnetic_order": "none"}, "notes_on_the_results": {"notes": ["At Sn, a coarser mesh of k-points changes the quadrupole splitting by 0.01 mm/s.", "So its gradient, in 10²¹ V/m², isn't given as a value: Vzz = −0.191 along c and η = 0.", "By Löwdin's projections, Sn's valence shell holds 1.43 s and 2.57 p electrons, of which the p orbital along the axis of Vzz holds 0.86 electrons, and the two across it 0.86 each on average. These counts move charge from anions to cations, so they compare only between sites with like neighbours, and to about 0.03 electron. In our tests an imbalance of under 0.2 electron followed the gradient poorly. In a few test crystals an s electron was worth about +3.6 mm/s of shift, and a p electron −0.4."]}, "run_times": {"this_property": ["r²SCAN single point with electric field gradients (12 atoms, 968 k-points): 11 s on 16 vCPUs (AMD EPYC).", "r²SCAN single point with electric field gradients (12 atoms, 432 k-points): 25 s on 4 vCPUs (AMD EPYC).", "r²SCAN single point (12 atoms, 432 k-points): 38 s on 4 vCPUs (AMD EPYC).", "Together these used 7.1 vCPU-minutes."]}}